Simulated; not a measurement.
{"title": "Cl* + H* → HCl(g), at neighbouring atoms of two dimers in one row (Si–Cl and Si–H) on otherwise H-covered Si(001)-2×1, with one C atom as the first atom's partner in its dimer", "sort": "recombinative desorption", "process": "epitaxy on Si from the vapour, or its doping, pretreatment or contamination", "equation": "Cl* + H* → HCl(g)", "surface": "H-covered Si(001)-2×1, with one C atom as the first atom's partner in its dimer: rows of dimers, eight to a cell. Each dangling bond bears H, except at the reacting site. The site is neighbouring atoms of two dimers in one row (Si and Si), of which the first bears Cl and the second H. In the equation, * marks a group on the surface.", "series": [{"series": "recombinative desorption, as a guest atom changes (reaction: Cl* + H* → HCl(g); crystal: Si; face: (001)-2×1; cover of the other sites: H; at neighbouring atoms of two dimers in one row (Si–Cl and Si–H))", "what_changes": "a guest atom", "here": "with one C atom as the first atom's partner in its dimer"}, {"series": "recombinative desorption, as the reaction changes (crystal: Si; face: (001)-2×1; cover of the other sites: H; site: neighbouring atoms of two dimers in one row; a guest atom: with one C atom as the first atom's partner in its dimer)", "what_changes": "the reaction", "here": "Cl* + H* → HCl(g), at neighbouring atoms of two dimers in one row (Si–Cl and Si–H)"}, {"series": "recombinative desorption, as the cover of the other sites changes (reaction: Cl* + H* → HCl(g); crystal: Si; face: (001)-2×1; a guest atom: with one C atom as the first atom's partner in its dimer; at neighbouring atoms of two dimers in one row (Si–Cl and Si–H))", "what_changes": "the cover of the other sites", "here": "H"}, {"series": "recombinative desorption, as the crystal changes (reaction: Cl* + H* → HCl(g); face: (001)-2×1; cover of the other sites: H; site: neighbouring atoms of two dimers in one row; a guest atom: with one C atom as the first atom's partner in its dimer)", "what_changes": "the crystal", "here": "Si, at neighbouring atoms of two dimers in one row (Si–Cl and Si–H)"}], "method": {"slab": "The slab has 7 atomic layers, and was built at the bulk's r²SCAN+rVV10 lattice constants. Its lowest two layers are held, as is the underside's ending of H. The top's reconstruction and cover were chosen, and weren't tested against others. For this record DFT relaxed all but the 64 held atoms of the slab's 160 (Si₁₁₁CH₄₇Cl), in a periodic cell of 15.37 by 15.37 Å at 90° (2.36 nm²) that is 25 Å high.", "dft": "Plane-wave PAW DFT in our DFT code, with a cutoff of 510 eV (around which the plane waves fade out), the single k-point (0.25, 0.25), Gaussian smearing of 0.02 eV and a dipole correction. Each gas is one molecule in a box, at the same cutoff. Structures were converged on r²SCAN+rVV10's own forces, to 0.03 eV/Å unless a doubt says otherwise, by our optimiser, in which a learned potential only chooses the next point. Each energy is then a single point with a search for lower electronic states, magnetic ones included. The values in HSE06-D3(BJ), rev-vdW-DF2 and RPBE are such single points on r²SCAN+rVV10's structures, and not those methods' own minima or saddles. RPBE has no dispersion term, so can put a state that dispersion binds, as it does a large adsorbed molecule, far too high.", "search": "Paths were searched with the potential PET-MAD (PET-MAD-S 1.6, learned from r²SCAN without spin), with D3(BJ) added. From 1 choice of reacting atoms it relaxed 109 poses with the bonds half made, tried to climb from 4 of them to saddles, and drove the bonds from 10 other starts, and found 8 paths, repeats included. 2 of the lowest paths were then tried in DFT. The record gives one that runs downhill from the gas if there is one, and otherwise the lowest, preferring those without side reactions. Each saddle has a negative curvature in DFT, and was followed down on both sides. A lower path, or another reaction altogether, may exist.", "clusters": "A value “on a cluster” is the slab's in HSE06-D3(BJ), plus the named method's less HSE06-D3(BJ)'s on CH15ClSi8, which is cut from each structure around the reacting atoms, with H on its 12 cut bonds. A gas is its own cluster. Those runs are our DFT code's, all-electron and scalar-relativistic, with the functionals in x2c-TZVPPall with added diffuse functions, and with no counterpoise correction. CCSD(T) is on restricted Hartree–Fock orbitals, with a frozen core and frozen natural orbitals, in x2c-TZVPPall, and MP2 adds the step to x2c-QZVPPall with diffuse functions, without extrapolating. Whatever the cluster leaves out, such as most of a molecule's binding by dispersion, stays the hybrid's. As a test of the cut, the change from r²SCAN+rVV10 to HSE06-D3(BJ) in the barrier differs by 0.03 eV between cluster and slab, or 1% of that value.", "zero_point_terms": "They are harmonic, from the vibrations of 11 atoms at and around the reacting bonds, with all the others held. Each is for r²SCAN+rVV10's own states, and needn't suit a method whose value is between others."}, "known_errors": ["This sort of step missed our check against measurements. Against 6 measured barriers to the desorption of H₂ from Si, Ge and diamond, and of HCl and HBr from Ge, with zero-point terms added and the lowest of our mechanisms for each, r²SCAN+rVV10 was off by 0.33 eV on average (15% of their mean size), and too high in 4. On the same structures the error was 0.34 eV (15%) in HSE06-D3(BJ), 0.43 eV (19%) in rev-vdW-DF2, 0.49 eV (21%) in RPBE. Of 8 differences over 0.3 eV between those cases, r²SCAN+rVV10 had the right sign in 8, and was off by 0.63 eV (39%) on average. Most of the references rest on desorption peaks with an assumed prefactor, and are uncertain by about 15%. The largest misses, on diamond, are each for one mechanism. ", "In 94 random steps of this kind, a second search with two to four times the tries found a path more than 0.1 eV lower, or one with no barrier, in 6, where barriers averaged 1.0 eV. Six slower ones hadn't ended, and neither search can find a mechanism that wasn't among its routes.", "On our structures, mostly of non-metals, VASP's single points repeated 133 of r²SCAN+rVV10's barriers to 0.008 eV on average (1% of their mean size), and 159 reaction energies to 0.012 eV (1%). A finer k-mesh moved such values by under 0.01 eV on average (under 1%), and by 0.17 eV at most.", "Energies are electronic ones, extrapolated to no smearing, with no zero-point, thermal or entropy terms and no spin–orbit coupling. They hold for this slab and coverage, and the slab's size wasn't varied for this case."], "doubts": ["Some of these results are doubtful; see the notes after them."], "reacting_bonds": {"site_and_mechanism": "the two groups join and leave", "bonds_to_form": ["Cl160–H159"], "bonds_to_break": ["Si15–H159"], "bonds_free_to_break_or_stay": ["Si11–Cl160"]}, "outcome": "One saddle was found on the path. The path's largest rise is from the surface before the step to the products apart.", "values": [{"quantity": "barrier", "definition": "The energy of the saddle less that of the surface before the step.", "eV": {"r²SCAN+rVV10": 3.22, "CCSD(T) on a cluster": 3.29, "HSE06-D3(BJ)": 3.18, "rev-vdW-DF2": 2.93, "RPBE": 2.87, "ωB97M-V on a cluster": 3.31}, "agreement": "The slab's 3 methods with dispersion span 0.29 eV, or 9% of r²SCAN+rVV10's value.", "zero_point_term_to_add_eV": {"r²SCAN+rVV10": -0.06}}, {"quantity": "reverse barrier", "definition": "The energy of the saddle less that of the path's end.", "eV": {"r²SCAN+rVV10": 0.06, "CCSD(T) on a cluster": 0.07, "HSE06-D3(BJ)": 0.07, "rev-vdW-DF2": 0.06, "RPBE": 0.02, "ωB97M-V on a cluster": 0.08}, "agreement": "The slab's 3 methods with dispersion span 0.01 eV.", "zero_point_term_to_add_eV": {"r²SCAN+rVV10": -0.02}}, {"quantity": "largest rise", "definition": "Each method's own largest rise from one state to a later one, between the reactants and the products, among the states that it calculated. In r²SCAN+rVV10 it's from the surface before the step to the products apart.", "eV": {"r²SCAN+rVV10": 3.32, "CCSD(T) on a cluster": null, "HSE06-D3(BJ)": 3.32, "rev-vdW-DF2": 3.23, "RPBE": 2.87, "ωB97M-V on a cluster": null}, "agreement": "The slab's 3 methods with dispersion span 0.09 eV, or 3% of r²SCAN+rVV10's value.", "zero_point_term_to_add_eV": {"r²SCAN+rVV10": -0.08}}, {"quantity": "reaction energy", "definition": "The energy of the products apart less that of the surface before the step. It's negative where the step releases energy. The surface after is the lowest of 3 relaxed forms.", "eV": {"r²SCAN+rVV10": 3.32, "CCSD(T) on a cluster": null, "HSE06-D3(BJ)": 3.32, "rev-vdW-DF2": 3.23, "RPBE": 2.87, "ωB97M-V on a cluster": null}, "agreement": "The slab's 3 methods with dispersion agree on the sign, and span 0.09 eV, or 3% of r²SCAN+rVV10's value. RPBE, without dispersion, has the same sign as r²SCAN+rVV10.", "zero_point_term_to_add_eV": {"r²SCAN+rVV10": -0.08}}, {"quantity": "reaction energy before anything leaves", "definition": "The energy of the path's end less that of the surface before the step.", "eV": {"r²SCAN+rVV10": 3.16, "CCSD(T) on a cluster": 3.23, "HSE06-D3(BJ)": 3.11, "rev-vdW-DF2": 2.87, "RPBE": 2.85, "ωB97M-V on a cluster": 3.23}, "agreement": "The slab's 3 methods with dispersion agree on the sign, and span 0.29 eV, or 9% of r²SCAN+rVV10's value. RPBE, without dispersion, has the same sign as r²SCAN+rVV10.", "zero_point_term_to_add_eV": {"r²SCAN+rVV10": -0.04}}, {"quantity": "desorption energy of what leaves", "definition": "The energy of the products apart less that of the path's end. It includes the surface's relaxation afterwards, and no barrier to it was searched for.", "eV": {"r²SCAN+rVV10": 0.15, "CCSD(T) on a cluster": null, "HSE06-D3(BJ)": 0.21, "rev-vdW-DF2": 0.36, "RPBE": 0.02, "ωB97M-V on a cluster": null}, "agreement": "The slab's 3 methods with dispersion agree on the sign, and span 0.21 eV, or 140% of r²SCAN+rVV10's value.", "zero_point_term_to_add_eV": {"r²SCAN+rVV10": -0.04}}], "rate_constants": {"about": "log₁₀ of rates in s⁻¹ over one saddle at one site, by harmonic transition-state theory. Each takes its method's energies, and r²SCAN+rVV10's quantum vibrations of the atoms that the zero-point terms cover, with those under 50 cm⁻¹ raised to that. The spread is that of the methods with dispersion. It isn't the whole error, since tunnelling, other paths, anharmonic motion and the other atoms' entropy are left out. None is given where a barrier is too low for the theory, or from a molecule that the method binds by under 3kT. They haven't been checked against measurements, and aren't rates of growth or etching.", "tables": [{"of": "From the surface before the step over the saddle.", "rates": [{"celsius": 400, "log10_per_second": {"r²SCAN+rVV10": -9.2, "CCSD(T) on a cluster": -9.7, "HSE06-D3(BJ)": -8.9, "rev-vdW-DF2": -7.0, "RPBE": -6.5, "ωB97M-V on a cluster": -9.8}, "spread_in_decades": 2.8}, {"celsius": 600, "log10_per_second": {"r²SCAN+rVV10": -3.6, "CCSD(T) on a cluster": -4.0, "HSE06-D3(BJ)": -3.4, "rev-vdW-DF2": -1.9, "RPBE": -1.6, "ωB97M-V on a cluster": -4.1}, "spread_in_decades": 2.2}, {"celsius": 800, "log10_per_second": {"r²SCAN+rVV10": -0.1, "CCSD(T) on a cluster": -0.5, "HSE06-D3(BJ)": 0.1, "rev-vdW-DF2": 1.3, "RPBE": 1.6, "ωB97M-V on a cluster": -0.5}, "spread_in_decades": 1.8}, {"celsius": 1000, "log10_per_second": {"r²SCAN+rVV10": 2.3, "CCSD(T) on a cluster": 2.0, "HSE06-D3(BJ)": 2.4, "rev-vdW-DF2": 3.4, "RPBE": 3.7, "ωB97M-V on a cluster": 1.9}, "spread_in_decades": 1.5}]}]}, "notes": ["CCSD(T) on a cluster gave no energy for the surface after the step. A closed shell or a doublet on the cluster can't stand for the slab's spin.", "ωB97M-V on a cluster gave no energy for the surface after the step. A closed shell or a doublet on the cluster can't stand for the slab's spin."], "states": {"about": "All of these are r²SCAN+rVV10's, unless a key names another method. An atom's number is its place in the cell, and a bonded neighbour is any atom within about 1.3 times the sum of the covalent radii, which at a saddle can be a mere contact. Energies count from the surface before the step, with any arriving gas far away. An imaginary wavenumber is from DFT's curvature along a direction that the optimiser's model gave, so its size is a lower limit. Stiff vibrations are the harmonic ones above 1300 cm⁻¹, of the atoms around the reacting bonds alone. Bader's charges are left out where their basins were doubtful, and on a slab with covalent bonds between like atoms, where their signs can mislead. Löwdin's are on another scale, and are too positive by the electrons that their orbitals miss, as their mean shows. Atoms' moments are Hirshfeld's. A slab's gap and edges are those of the whole thin slab at its k-points, surface states and underside included, so they aren't the material's own. Those points omit Γ, so they can overstate even the slab's gap, and serve only to compare states. Where a molecule has no bound empty level, its LUMO is a state of its box. The dipole is the whole cell's, and is positive where its positive end is on top.", "in_order": [{"state": "the surface before the step", "is": "a minimum", "energy_eV": 0.0, "lengths_Å": {"Cl160–H159": 3.86, "Si15–H159": 1.49, "Si11–Cl160": 2.09}, "stiff_vibrations_per_cm": [2152, 2166, 3016], "bonded_neighbours_Å": {"Si11": "C12 1.97, Cl160 2.09, Si23 2.38, Si27 2.38", "Si15": "H159 1.49, Si27 2.35, Si31 2.36, Si16 2.40", "H159": "Si15 1.49", "Cl160": "Si11 2.09"}, "loewdin_charges_e": {"Si11": 0.63, "Si15": 0.15, "H159": -0.04, "Cl160": -0.26, "mean of all atoms": 0.04}, "gap_eV": {"r²SCAN+rVV10": 1.89, "HSE06-D3(BJ)": 2.35}, "band_edges_from_the_vacuum_eV": {"r²SCAN+rVV10": {"highest_filled": -5.43, "lowest_empty": -3.54}, "HSE06-D3(BJ)": {"highest_filled": -5.69, "lowest_empty": -3.34}}, "dipole_e_Å": 0.11}, {"state": "the path's start", "is": "a minimum", "energy_eV": 0.0, "lengths_Å": {"Cl160–H159": 3.85, "Si15–H159": 1.49, "Si11–Cl160": 2.09}}, {"state": "the saddle", "is": "a saddle", "energy_eV": 3.22, "lengths_Å": {"Cl160–H159": 1.28, "Si15–H159": 4.88, "Si11–Cl160": 2.88}, "angles_deg": {"Si15–H159–Cl160": 63, "Si11–Cl160–H159": 92}, "imaginary_wavenumber_per_cm": 124, "stiff_vibrations_per_cm": [2130, 2923, 3015], "bonded_neighbours_Å": {"Si11": "C12 1.94, Si27 2.32, Si23 2.35", "Si15": "Si27 2.36, Si31 2.40, Si16 2.44", "H159": "Cl160 1.28", "Cl160": "H159 1.28"}, "loewdin_charges_e": {"Si11": 0.51, "Si15": -0.2, "H159": 0.29, "Cl160": -0.07, "mean of all atoms": 0.04}, "gap_eV": {"r²SCAN+rVV10": 0.94, "HSE06-D3(BJ)": 1.3}, "dipole_e_Å": 0.34}, {"state": "the path's end", "is": "a minimum", "energy_eV": 3.16, "lengths_Å": {"Cl160–H159": 1.3, "Si15–H159": 5.74, "Si11–Cl160": 2.76}, "stiff_vibrations_per_cm": [2133, 2723, 3021], "bonded_neighbours_Å": {"Si11": "C12 1.94, Si27 2.33, Si23 2.35", "Si15": "Si27 2.36, Si31 2.41, Si16 2.44", "H159": "Cl160 1.30", "Cl160": "H159 1.30"}, "loewdin_charges_e": {"Si11": 0.52, "Si15": -0.21, "H159": 0.27, "Cl160": -0.05, "mean of all atoms": 0.04}, "gap_eV": {"r²SCAN+rVV10": 1.0, "HSE06-D3(BJ)": 1.36}, "dipole_e_Å": 0.29}, {"state": "the surface after the step", "is": "a minimum", "stiff_vibrations_per_cm": [2149, 3006], "bonded_neighbours_Å": {"Si11": "C12 1.98, Si23 2.36, Si27 2.36", "Si15": "Si27 2.33, Si31 2.35, Si16 2.40"}, "loewdin_charges_e": {"Si11": 0.29, "Si15": 0.02, "mean of all atoms": 0.04}, "moments_muB": {"cell": 0.0, "Si15": -0.57, "Si11": 0.56}, "gap_eV": {"r²SCAN+rVV10": 1.14, "HSE06-D3(BJ)": 1.45}, "band_edges_from_the_vacuum_eV": {"r²SCAN+rVV10": {"highest_filled": -4.99, "lowest_empty": -3.84}, "HSE06-D3(BJ)": {"highest_filled": -5.15, "lowest_empty": -3.7}}, "dipole_e_Å": 0.25}, {"state": "the leaving gas", "is": "a molecule of HCl", "lengths_Å": {"Cl160–H159": 1.28}, "stiff_vibrations_per_cm": [2973], "bonded_neighbours_Å": {"H159": "Cl160 1.28", "Cl160": "H159 1.28"}, "loewdin_charges_e": {"H159": 0.28, "Cl160": -0.19, "mean of all atoms": 0.05}, "homo_lumo_gap_eV": {"r²SCAN+rVV10": 7.77, "HSE06-D3(BJ)": 8.29}}]}, "structures": {"about": "Positions in Å of the reacting groups and the atoms that hold them, with the vacuum along +z. The slab is periodic in its plane, so two bonded atoms may be printed a cell apart. The minima and saddles are r²SCAN+rVV10's.", "the path's start": "Si11 8.81 7.69 14.78; C12 10.77 7.69 14.58; Si15 8.42 11.50 14.99; Si16 10.83 11.38 14.97; Si23 7.85 5.78 13.74; Si27 7.85 9.60 13.74; Si31 7.81 13.44 13.78; H159 7.88 11.47 16.38; Cl160 8.47 7.69 16.84", "the saddle": "Si11 8.81 7.77 14.39; C12 10.75 7.70 14.54; Si15 8.31 11.54 15.32; Si16 10.73 11.40 15.00; Si23 7.83 5.76 13.68; Si27 7.83 9.79 13.82; Si31 7.83 13.37 13.83; H159 7.24 7.13 17.10; Cl160 8.45 7.53 17.24", "the path's end": "Si11 8.81 7.76 14.41; C12 10.75 7.70 14.54; Si15 8.31 11.54 15.33; Si16 10.73 11.39 15.01; Si23 7.83 5.76 13.65; Si27 7.83 9.79 13.82; Si31 7.83 13.36 13.83; H159 8.22 6.00 16.83; Cl160 8.34 7.26 17.09"}, "notes_on_the_results": {"doubts": ["A further relaxation, which began with an unpaired electron on each lone dangling bond, lowered the surface after the step by 0.17 eV in r²SCAN+rVV10, and the values use that form. The way to it wasn't calculated, and any other state with two such bonds may be too high by about as much.", "At the saddle none of the step's own bonds is clearly forming or breaking: each is either well beyond a bond's length or little changed by the unstable mode, in which H159 moves most. So it's either a very loose saddle or that of another motion on the way, such as a group's turning. Values that rest on it are this path's, and a better path may lie lower."]}, "run_times": ["relaxations with the learned potential PET-MAD and D3(BJ) (160 atoms): 46 s on 8 vCPUs (AMD EPYC).", "search for the step's paths with the learned potential PET-MAD and D3(BJ) (160 atoms): 5,423 s on 16 vCPUs (AMD EPYC).", "r²SCAN+rVV10 relaxation in our DFT code, with the learned potential PET-MAD choosing the steps, 6 runs (158 to 160 atoms): 66 to 216 s each on 16 vCPUs (AMD EPYC, Intel Xeon).", "r²SCAN+rVV10 single point in our DFT code, with a search for lower electronic states, 9 runs (158 to 160 atoms): 116 to 372 s each on 16 vCPUs (AMD EPYC, Intel Xeon).", "r²SCAN+rVV10 search for saddles and their ends in our DFT code, with the learned potential PET-MAD choosing the steps (160 atoms): 2,038 s on 16 vCPUs (AMD EPYC).", "r²SCAN+rVV10 relaxation of a molecule in our DFT code, with the learned potential PET-MAD choosing the steps (2 atoms): 17 s on 8 vCPUs (AMD EPYC).", "r²SCAN+rVV10 single point of a molecule in our DFT code, with a search for lower electronic states (2 atoms): 11 s on 8 vCPUs (AMD EPYC).", "rev-vdW-DF2 single point of a molecule in our DFT code, with a search for lower electronic states (2 atoms): 12 s on 8 vCPUs (AMD EPYC).", "RPBE single point of a molecule in our DFT code, with a search for lower electronic states (2 atoms): 8 s on 8 vCPUs (AMD EPYC).", "HSE06-D3(BJ) single point of a molecule in our DFT code, with a search for lower electronic states (2 atoms): 11 s on 8 vCPUs (AMD EPYC).", "rev-vdW-DF2 single point in our DFT code, with a search for lower electronic states (160 atoms): 68 s on 16 vCPUs (AMD EPYC).", "RPBE single point in our DFT code, with a search for lower electronic states (160 atoms): 58 s on 16 vCPUs (AMD EPYC).", "HSE06-D3(BJ) single point in our DFT code, with a search for lower electronic states (160 atoms): 24 s on one H200.", "rev-vdW-DF2 single points on 3 structures in our DFT code, with a search for lower electronic states (160 atoms): 1,165 s on 16 vCPUs (Intel Xeon).", "RPBE single points on 3 structures in our DFT code, with a search for lower electronic states (160 atoms): 213 s on 16 vCPUs (AMD EPYC).", "HSE06-D3(BJ) single points on 3 structures in our DFT code, with a search for lower electronic states (160 atoms): 2,558 s on 16 vCPUs (Intel Xeon).", "r²SCAN+rVV10 force constants by finite differences in our DFT code, 4 runs (158 to 160 atoms): 826 to 2,100 s each on 16 vCPUs (AMD EPYC).", "r²SCAN+rVV10 force constants by finite differences in our DFT code (2 atoms): 34 s on 8 vCPUs (AMD EPYC).", "single points of a molecule or a capped cluster in HSE06-D3(BJ), ωB97M-V, r²SCAN+rVV10, in a triple-zeta basis, in our DFT code, 4 runs (2 to 25 atoms): 6 to 96 s each on 8 vCPUs (AMD EPYC, AMD EPYC 9755, Intel Xeon).", "CCSD(T) of a molecule or a capped cluster in a triple-zeta basis, with MP2 in a quadruple-zeta one, in our DFT code, 3 runs (25 atoms): 211 to 290 s each on 32 vCPUs (AMD EPYC, AMD EPYC 9755).", "CCSD(T) of a molecule or a capped cluster in a triple-zeta basis, with MP2 in a quadruple-zeta one, in our DFT code (2 atoms): 8 s on 8 vCPUs (AMD EPYC 9755)."]}